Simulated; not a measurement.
{"formula": "C6H16Cl2CuN8O2S2", "space_group": "P2_1/c", "property": "orbital make-up of the electronic states", "method": {"name": "r²SCAN+rVV10, with Löwdin's projections of the states", "program": "our DFT code", "known_error": "In our tests on 61 crystals, our DFT code and VASP agreed within 0.05 eV on a centre and 1 point on a share nine times in ten, but another choice of orbitals often changes a share by 10 to 60% of itself, and typically moves a centre by 0.1 eV, or by 0.3 for an early metal's d and 0.7 for a metal's p."}, "notes": ["Our DFT code projects the states on free atoms' orbitals, made orthogonal by Löwdin's method, and our own script averages over energy, so counts and shares are approximate.", "A shell's centre is the mean energy of the middle 80% of its filled states, over all its element's atoms, and its marks are the means around their 10% and 90% points. Its count includes its share of the bonds, so a formally empty shell has one too.", "Energies are from the valence-band top, and states are counted down to −12 eV. A shell may have gaps between its marks, so its centre is a mean and needn't be a level. Weight in a distant band can pull a mark far out, and the centre too.", "The shares of the highest filled and the lowest empty state are means over any states that are degenerate with them. Those within 0.3 eV can differ, since a flatter band nearby can outweigh that state.", "The rest of the states lies in shells that aren't named, such as most elements' outer s, or in no orbital, as between the atoms. Most metals' empty p shells aren't projected on, so their neighbours' counts and shares take in part of that weight.", "The remaining notes are on the crystal's structure and ground state.", "Without a U, the gap in r²SCAN+rVV10 of a compound with moments on an open d shell can be several times too narrow.", "r²SCAN+rVV10 can choose the wrong magnetic order, or give one to a crystal that really has none."], "caution": "Some of these results are doubtful; see the notes after them.", "values": {"filled_shells": {"Cu 3d": {"electrons_per_atom": 9.4, "centre_eV": -2.26, "lower_mark_eV": -4.1, "upper_mark_eV": -0.7}, "C 2p": {"electrons_per_atom": 2.5, "centre_eV": -5.76, "lower_mark_eV": -10.0, "upper_mark_eV": -2.6}, "O 2p": {"electrons_per_atom": 5.0, "centre_eV": -4.43, "lower_mark_eV": -8.1, "upper_mark_eV": -2.2}, "N 2p": {"electrons_per_atom": 3.4, "centre_eV": -6.37, "lower_mark_eV": -10.9, "upper_mark_eV": -2.1}, "H 1s": {"electrons_per_atom": 0.5, "centre_eV": -6.72, "lower_mark_eV": -10.2, "upper_mark_eV": -3.8}, "S 3p": {"electrons_per_atom": 4.3, "centre_eV": -2.32, "lower_mark_eV": -5.9, "upper_mark_eV": -0.2}, "Cl 3p": {"electrons_per_atom": 5.7, "centre_eV": -1.33, "lower_mark_eV": -2.4, "upper_mark_eV": -0.5}}, "shares_within_0.3_eV_of_the_valence_band_top_percent": {"S 3p": 40, "Cu 3d": 19, "Cl 3p": 17, "N 2p": 17, "C 2p": 3, "H 1s": 1, "the rest": 2}, "shares_within_0.3_eV_of_the_conduction_band_bottom_percent": {"Cu 3d": 50, "S 3p": 27, "N 2p": 14, "C 2p": 2, "Cl 3p": 1, "the rest": 6}, "shares_of_the_highest_filled_state_percent": {"S 3p": 46, "Cu 3d": 22, "N 2p": 14, "Cl 3p": 12, "C 2p": 2, "the rest": 4}, "shares_of_the_lowest_empty_state_percent": {"Cu 3d": 51, "S 3p": 26, "N 2p": 14, "C 2p": 2, "Cl 3p": 1, "the rest": 7}, "other_spins_edge_below_the_valence_band_top_eV": 0.0, "other_spins_edge_above_the_conduction_band_bottom_eV": 2.81, "top_and_bottom_have_opposite_spins": true}, "structure": {"cell": {"a": 9.289, "b": 9.827, "c": 8.315, "beta": 92.2}, "sites": [["Cu", "2a", 0, 0, 0], ["C", "4e", 0.2974, 0.0866, 0.9488], ["C", "4e", 0.3043, 0.0726, 0.5122], ["C", "4e", 0.3324, 0.09, 0.6859], ["O", "4e", 0.354, 0.6971, 0.3773], ["N", "4e", 0.0899, 0.0241, 0.7815], ["N", "4e", 0.2324, 0.0696, 0.8005], ["N", "4e", 0.4318, 0.1226, 0.9185], ["N", "4e", 0.4548, 0.1241, 0.7571], ["H", "4e", 0.0329, 0.0952, 0.7128], ["H", "4e", 0.0891, 0.566, 0.2162], ["H", "4e", 0.2155, 0.138, 0.4702], ["H", "4e", 0.2714, 0.5322, 0.9863], ["H", "4e", 0.2631, 0.7282, 0.4212], ["H", "4e", 0.401, 0.0962, 0.4479], ["H", "4e", 0.3959, 0.7258, 0.8212], ["H", "4e", 0.5171, 0.1492, 1], ["S", "4e", 0.2187, 0.0589, 0.1248], ["Cl", "4e", 0.0613, 0.7131, 0.012]], "relaxed_in": "r²SCAN+rVV10", "starting_structure": "a measured one from the Crystallography Open Database"}, "ground_state": {"method": "r²SCAN+rVV10", "program": "our DFT code", "energy_above_hull_meV_per_atom": 212, "magnetic_order": "ferromagnetic", "kind_of_order_is_decided_in_this_method": false}, "notes_on_the_results": {"notes": ["What a shell has below the lowest energy that is counted, as in the 2s bands of N, O and F, is left out, so its count can be short. That limit may run through a band here, so the marks and centres of N 2p and H 1s may depend on it.", "The remaining notes are on the crystal's structure and ground state.", "The magnetic order is undecided, since the lowest states are too close to rank with confidence."]}, "run_times": {"this_property": ["Our DFT code, r²SCAN+rVV10 single point with density of states (74 atoms, 3×3×3 k-mesh, 252-point k-mesh for the density of states, spin-polarised): 6.7 min on 16 vCPUs (Intel Xeon)."]}}